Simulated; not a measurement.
{"formula": "VFeGaC", "space_group": "P-3m1", "property": "relaxed structure and formation energy", "method": {"name": "r²SCAN", "program": "dft", "known_error": "On magnetic metals in our tests, it missed measured formation enthalpies by 0.08 eV per atom and volumes by 2% on average. Its competing phases and elements may have used any of our builds. Put on one zero, their energies agreed within 0.13 meV per atom in nine of ten, but about one magnetic run in fifty ended in another state."}, "notes": ["A learned potential took the relaxation's first steps, and DFT finished it. No distortion of lower symmetry was looked for, except any that an order of spins or orbitals brings, so the crystal may be unstable against one.", "The hull is built from a list of measured and predicted phases of these elements, in the same method. Most of those were relaxed by a learned potential and then loosely by DFT, which in a few left the potential's cell as it was.", "In our tests the cohesive energies of 22 transition metals missed by 0.4 eV per atom on average, and a compound carries its elements' errors in proportion.", "The states at the Fermi level are averaged over about 0.1 eV.", "A label such as C1 counts that element's sites, in the structure's order.", "Our list of phases has no other structure of this formula, so none was compared.", "r²SCAN puts the magnetic metals Cr, Fe and Co too low in energy beside many of their compounds, so one that has been made can seem unstable, most of all where that element is among its competing phases. In our tests, the formation energies of CoSb, Co₂P, Zr₂Co, HfCo₂, FeGe, FeSi and Cr₃Si lay about 0.1 to 0.2 eV per atom above measured ones, but those of Pt's alloys with Cr or Fe (CrPt₃, FePt, FePt₃ and Fe₃Pt) lay about as far below.", "r²SCAN can give a metal moments that are too large, or that the real one lacks, and can choose the wrong order."], "caution": "Some of these results are doubtful; see the notes after them.", "structure": {"cell": {"a": 2.889, "c": 12.434}, "sites": [["V", "2d", "1/3", "2/3", 0.0896], ["Fe", "2d", "1/3", "2/3", 0.4187], ["Ga", "2d", "1/3", "2/3", 0.742], ["C", "1a", 0, 0, 0], ["C", "1b", 0, 0, 0.5]], "relaxed_in": "r²SCAN", "before_relaxation": {"source": "a calculated one from the Open Quantum Materials Database", "space_group": "P-3m1", "cell": {"a": 2.909, "c": 12.407}, "sites": [["V", "2d", "1/3", "2/3", 0.0892], ["Fe", "2d", "1/3", "2/3", 0.4221], ["Ga", "2d", "1/3", "2/3", 0.7402], ["C", "1a", 0, 0, 0], ["C", "1b", 0, 0, 0.5]]}}, "values": {"formation_energy_eV_per_atom": -0.232, "energy_above_hull_meV_per_atom": 129, "cohesive_energy_eV_per_atom": 5.18, "band_gap_eV": 0.0, "states_at_fermi_level_per_eV_per_atom": 0.4, "unenhanced_sommerfeld_coefficient_mJ_per_K2_per_mol_of_atoms": 0.95, "density_g_per_cm3": 6.97, "volume_Å3_per_atom": 11.24, "magnetic_order": "antiferromagnetic", "kind_of_order_is_decided_in_this_method": true, "net_moment_μB_per_formula_unit": 0.0, "dimensions_of_bonding": 3, "is_polar": false, "nearest_neighbours_Å": {"Fe–C": 1.95, "V–C": 2.01, "Fe–Ga": 2.6}, "neighbours": {"V": "3 C at 2.01 Å, 3 Ga at 2.68 Å and 9 V (3 at 2.78 and 6 at 2.89 Å)", "Fe": "3 C at 1.95 Å, 3 Ga at 2.60 Å and 9 Fe (3 at 2.62 and 6 at 2.89 Å)", "Ga": "3 Fe at 2.60 Å, 3 V at 2.68 Å and 6 Ga at 2.89 Å [anticuboctahedron]", "C1": "6 V at 2.01 Å [CV₆ octahedron]", "C2": "6 Fe at 1.95 Å [CFe₆ octahedron, angles 84 to 96°]"}, "lowest_mixture_of_other_formulas": [{"formula": "V6C5", "space_group": "P3_112", "share_of_atoms": 0.458, "formation_energy_eV_per_atom": -0.662, "structure_is_from": "the Materials Project"}, {"formula": "Fe3Ga4", "space_group": "C2/m", "share_of_atoms": 0.389, "formation_energy_eV_per_atom": -0.113, "structure_is_from": "the Materials Project"}, {"formula": "Fe3Ga", "space_group": "Pm-3m", "share_of_atoms": 0.111, "formation_energy_eV_per_atom": -0.126, "structure_is_from": "the Materials Project"}, {"formula": "C", "share_of_atoms": 0.042}], "energy_above_that_mixture_meV_per_atom": 129}, "notes_on_the_results": {"notes": ["Through its 3 C, V shares edges with 3 V, and corners with 9 V (V–C–V 92 to 180°). Through its 3 C, Fe shares edges with 3 Fe, and corners with 9 Fe (Fe–C–Fe 96 to 180°). That count leaves out Ga.", "The formation energy is relative to bcc V, ferromagnetic bcc Fe, α-Ga and graphite.", "In its magnetic order, a distortion shifts atoms by up to 0.03 Å, which is averaged out in the structure that is given."]}, "run_times": {"relaxation_and_ground_state": ["The learned potential PET-OMat, first guess at the structure, which DFT may not use (8 atoms): 9 s on 4 vCPUs (AMD EPYC).", "r²SCAN single point, 9 runs (8 atoms): from 12 s (128 k-points, spin-polarised) to 38 s (784 k-points, spin-polarised, light settings) on 4 vCPUs (Intel Xeon), summing to 3.5 min.", "r²SCAN single point, 18 runs (spin-polarised): from 7 s (16 atoms, 392 k-points, light settings) to 1.9 min (32 atoms, 400 k-points) on 16 vCPUs, summing to 9.9 min.", "r²SCAN relaxation, 5 runs (spin-polarised): from 12 s (8 atoms, 441 k-points, 6 steps) to 62 s (32 atoms, 108 k-points, 6 steps) on 16 vCPUs, summing to 2.7 min.", "r²SCAN single point with band energies (32 atoms, 400 k-points, bands at 211 k-points, spin-polarised): 2.9 min on 16 vCPUs (Intel Xeon).", "Together these used 4.4 vCPU-hours."]}}